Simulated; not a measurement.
{"formula": "Li3Tl3HgBr8", "space_group": "R-3m", "property": "relaxed structure and formation energy", "method": {"name": "r²SCAN+rVV10", "program": "our DFT code"}, "notes": ["A learned potential took the relaxation's first steps, and DFT finished it. No distortion of lower symmetry was looked for, except any that an order of spins or orbitals brings, so the crystal may be unstable against one.", "The values with spin–orbit coupling rest on a further run, with no atom moved. All the others leave it out. In our tests on six compounds, our DFT code and VASP differed by 0.01 eV per atom on average in the coupling's effect on the formation energy.", "The hull is built from a list of measured and predicted phases of these elements, in the same method. Most of those were relaxed by a learned potential and then loosely by DFT, which in a few left the potential's cell as it was.", "Without spin–orbit coupling, which lowers free atoms of Tl, Pb, Bi and Po, the cohesive energy is too high.", "A label such as Br1 counts that element's sites, in the structure's order.", "The formation energy is relative to bcc Li, hcp Tl, solid Hg and solid Br₂.", "Our list of phases has no other structure of this formula, so none was compared.", "Without spin–orbit coupling, the gap in r²SCAN+rVV10 of a halide of Tl or Pb is typically about 10% too narrow."], "values": {"formation_energy_eV_per_atom": -1.144, "energy_above_hull_meV_per_atom": 54, "cohesive_energy_eV_per_atom": 2.78, "band_gap_eV": 1.88, "gap_is_direct": false, "least_direct_gap_eV": 2.11, "density_g_per_cm3": 5.72, "volume_Å3_per_atom": 28.54, "magnetic_order": "none", "formation_energy_with_spin_orbit_eV_per_atom": -1.107, "band_gap_with_spin_orbit_eV": 1.85, "least_direct_gap_with_spin_orbit_eV": 2.08, "dimensions_of_bonding": 3, "is_polar": false, "nearest_neighbours_Å": {"Li–Br": 2.76, "Hg–Br": 2.83, "Tl–Br": 3.28}, "neighbours": {"Li": "6 Br at 2.76 Å [LiBr₆ octahedron, angles 86 to 94°]", "Tl": "6 Br at 3.28 Å [TlBr₆ octahedron, angles 76 to 104°]", "Hg": "6 Br at 2.83 Å [HgBr₆ octahedron, angles 86 to 94°]", "Br1": "3 Li at 2.76 Å and 3 Tl at 3.28 Å", "Br2": "2 Li at 2.76 Å, 1 Hg at 2.83 Å and 2 Tl at 3.28 Å"}, "lowest_mixture_of_other_formulas": [{"formula": "Tl4HgBr6", "space_group": "P4/mnc", "share_of_atoms": 0.489, "formation_energy_eV_per_atom": -0.865, "structure_is_from": "the Materials Project"}, {"formula": "LiBr", "space_group": "Fm-3m", "share_of_atoms": 0.4, "formation_energy_eV_per_atom": -1.736, "structure_is_from": "the Materials Project"}, {"formula": "TlHgBr3", "space_group": "Pnma", "share_of_atoms": 0.111, "formation_energy_eV_per_atom": -0.725, "structure_is_by_analogy": true}], "energy_above_that_mixture_meV_per_atom": 54}, "structure": {"cell": {"a": 8.062, "c": 22.819}, "sites": [["Li", "9d", 0.5, 0, 0.5], ["Tl", "9e", 0.5, 0, 0], ["Hg", "3b", 0, 0, 0.5], ["Br", "6c", 0, 0, 0.2321], ["Br", "18h", 0.1624, 0.8376, 0.0996]], "relaxed_in": "r²SCAN+rVV10", "before_relaxation": {"source": "a calculated one from the Alexandria database", "space_group": "R-3m", "cell": {"a": 8.277, "c": 22.989}, "sites": [["Li", "9d", 0.5, 0, 0.5], ["Tl", "9e", 0.5, 0, 0], ["Hg", "3b", 0, 0, 0.5], ["Br", "6c", 0, 0, 0.2324], ["Br", "18h", 0.1634, 0.8366, 0.1001]]}}, "notes_on_the_results": {"notes": ["Through its 6 Br, Li shares edges with 4 Li, 4 Tl and 2 Hg, and corners with 6 Tl. Through its 6 Br, Tl shares edges with 4 Li, 4 Tl and 2 Hg, and corners with 6 Li. Through its 6 Br, Hg shares edges with 6 Li and 6 Tl.", "No moments survive from a start with parallel spins.", "The band gap is indirect, from the zone-boundary point k = (0, 0, 1.5) to Γ. The least direct gap lies at the zone-boundary point k = (0, 0, 1.5). Here k is in the reciprocal axes of the conventional cell."], "on_the_method": {"known_error": "On compounds with a large volume per atom in our tests, it missed measured formation enthalpies by 0.06 eV per atom and volumes by 1.7% on average. Its competing phases and elements may have used any of our builds. Put on one zero, their energies agreed within 0.13 meV per atom in nine of ten, but about one magnetic run in fifty ended in another state."}}, "run_times": {"relaxation_and_ground_state": ["The learned potential PET-MAD, first guess at the structure, which DFT may not use (15 atoms): 9 s on 4 vCPUs (AMD EPYC).", "Our DFT code, r²SCAN+rVV10 single point, 2 runs (15 atoms): 9 s (16 k-points) and 15 s (25 k-points, spin-polarised) on 4 vCPUs (Intel Xeon).", "Our DFT code, r²SCAN+rVV10 relaxation, 2 runs (15 atoms): 5 s (108 k-points, 2 steps) and 11 s (25 k-points, 6 steps) on 16 vCPUs.", "Our DFT code, r²SCAN+rVV10 single point with band energies, 2 runs (15 atoms, 25 k-points): 7 s (bands at 24 k-points) and 10 s (bands at 36 k-points) on 16 vCPUs (Intel Xeon).", "Our DFT code, r²SCAN+rVV10+SOC single point with band energies (15 atoms, 16 k-points, bands at 10 k-points): 11 s on 16 vCPUs (Intel Xeon).", "Together these used 14 vCPU-minutes."]}}